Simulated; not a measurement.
{"formula": "Li3P", "space_group": "P6_3/mmc", "property": "point defect", "of": {"defect": "V on Li's site", "site": ["Li", "4f", "1/3", "2/3", 0.5843]}, "method": {"name": "HSE06 supercell at one k-point, with the atoms held where r²SCAN left them after a search in PBEsol, and corrected for its size", "program": "VASP 6.6.1, with our DFT code for the band gap and the permittivities, and pydefect 0.10.1 for the correction", "known_error": "Twelve levels of V to Ni in five semiconductors, none an oxide or halide, lay 0.2 eV too near the valence band on average and up to 0.75."}, "notes": ["Only the nearest neighbours are listed, so longer bonds may be left out."], "caution": "Some of these results are doubtful; see the notes after them.", "structure": {"cell": {"a": 4.229, "c": 7.557}, "sites": [["Li", "2b", 0, 0, 0.25], ["Li", "4f", "1/3", "2/3", 0.5843], ["P", "2c", "1/3", "2/3", 0.25]], "relaxed_in": "r²SCAN", "starting_structure": "a measured one from the Crystallography Open Database"}, "values": {"host_band_gap_eV": 1.3, "stable_charges": [2, 1, 0], "transition_levels": [{"charges": "+2/+1", "above_valence_band_eV": 0.16, "below_conduction_band_eV": 1.14}, {"charges": "+1/0", "above_valence_band_eV": 1.27, "below_conduction_band_eV": 0.04}]}, "ground_state": {"method": "r²SCAN", "program": "our DFT code", "energy_above_hull_meV_per_atom": 0, "magnetic_order": "none"}, "notes_on_the_results": {"notes": ["Charges from +4 to −2 were calculated, in a supercell of 64 atoms whose images lie 10.5 Å apart. There, at one mean-value k-point, away from Γ, VASP relaxed 39 defect structures with PBEsol, and then, with r²SCAN, the best at each charge that the defect held. A relaxation stops, often at its first step in the second functional, once it is predicted to gain under 4 meV more in the first or 8 meV in the second, and that gain is counted. One that runs out of steps may have up to 50 meV left. The size correction (after Kumagai and Oba) uses a static permittivity of 10.9 to 11.0 by axis. Of two sites it is on the one that is lowest at a charge of +4, by 1.02 eV in PBEsol. Its other charges were started only there, and on another site its levels may differ.", "VASP then ran HSE06 on six of the defect's structures and on the perfect cell, with the atoms held. Those are the states that were stable in r²SCAN or might become so, with any other spin that lay lowest in PBEsol but that neither of the two could hold, and the hybrid hasn't tested any other charge. The valence-band top is the perfect cell's highest level, moved by r²SCAN's step from its k-point to the true top, and the gap of 1.3 eV is HSE06's by our DFT code.", "As the Fermi level rises through the gap, the defect's charge goes from +2 to +1, then 0. (+2/+1) lies 0.16 eV above the valence-band top and 1.14 eV below the conduction-band bottom. (+1/0) lies 1.27 eV above the valence-band top and 0.04 eV below the conduction-band bottom. No negative state was found to be stable in the gap (though the crossing (0/−1) lies only 0.44 eV inside the conduction band).", "Counting from the valence-band top, the study from r²SCAN's energies, in the same gap, has (+2/+1) at 0.38 eV; (+1/0) at 1.30 eV.", "At a charge of +2, with two unpaired electrons and 92% of the atoms' spin on one V, it has 4 P at 2.42 to 2.49 Å and 7 Li at 2.60 to 2.91 Å, where Li had 7 Li at 2.50 to 2.75 Å and 4 P at 2.53 to 2.74 Å. At a charge of +1, with three unpaired electrons and 93% of the atoms' spin on one V, it has 4 P at 2.42 to 2.65 Å and 7 Li at 2.61 to 2.87 Å, where Li had 7 Li at 2.50 to 2.75 Å and 4 P at 2.53 to 2.74 Å. At a charge of 0, with four unpaired electrons and 89% of the atoms' spin on one V, it has 4 P at 2.45 to 2.75 Å and 7 Li at 2.65 to 2.88 Å, where Li had 7 Li at 2.50 to 2.75 Å and 4 P at 2.53 to 2.74 Å.", "In HSE06 some of the charge is in a band at a charge of −2, so that state is left out.", "Where V has a partly filled d or f shell, its levels are less sure, since its structures and spins come from semilocal functionals, and a hybrid too can misplace such a shell. That near the valence-band top, and at so high a charge, (+2/+1) may not lie in the gap at all, given the error of the correction for the cell's size.", "The remaining notes are on the crystal's structure and ground state.", "Learned potentials relaxed some other structures of this formula and put them higher, and DFT didn't calculate them, so one may still be lower.", "At its size, the gap in r²SCAN is typically 20 to 40% too narrow, by our tests, and can be under half the real one."]}, "run_times": {"this_property": ["Our DFT code, r²SCAN single point (8 atoms, 108 k-points): 4 s on 4 vCPUs (Intel Xeon).", "Our DFT code, HSE06 single point with band energies (8 atoms, 196 k-points, bands at 2 k-points): 25 s on 16 vCPUs (Intel Xeon).", "Our DFT code, r²SCAN single point with band energies (8 atoms, 196 k-points, bands at 4 k-points): 6 s on 4 vCPUs (Intel Xeon).", "Our DFT code, r²SCAN DFPT Γ-point phonons, permittivity and Born charges with their ground state (8 atoms, 196 k-points, further k-points of its own for the field's response): 17 s on 16 vCPUs (Intel Xeon).", "pydefect, finite-size charge corrections, 44 runs: 2 to 3 s each on 4 vCPUs, summing to 1.7 min.", "Its runs, timed or not, include those on the perfect crystal, and the semilocal search for the defect's structures."]}}